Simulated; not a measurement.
{"formula": "MnPS3", "space_group": "C2/m", "property": "each d shell's own U and V, and the gap and moments with them", "method": {"name": "linear response for U and V, starting from the crystal as relaxed in r²SCAN+rVV10", "program": "dft", "settings": {"element": "Mn"}, "run_in": "PBEsol+U+V", "as_run": ["The DFT code calculated U and V by linear response in PBEsol, in the ground state's magnetic order and with no atom moved, and repeated that until they were self-consistent."], "by_quantity": ["band gap, spin moment of Mn: PBEsol with its own U and V"], "in_general": "U, the repulsion within a d shell, and V, that with the ligands' p shells, come from their occupations' response to shifted levels, self-consistently in PBEsol, on the ground state's structure and magnetic order. A U belongs to its functional and orbitals, here the 2+ ions'. Gaps missed measured ones by 0.7 eV on average. A 3d oxide's valence top can be falsely O p, as in LiCoO₂. The DFT code calculates the states, their responses and each U and V. Our own scripts take means, gaps and orbitals' shares from its outputs, and the middle of any V that it gives only as a range.", "caveats": ["U and V are calculated, but the orbitals on which they act were chosen here partly for giving gaps nearer to some measured ones, perhaps including this crystal's."]}, "notes": ["The DFT code calculated U and V by linear response in PBEsol, in the ground state's magnetic order and with no atom moved, and repeated that until they were self-consistent."], "structure": {"cell": {"a": 6.03, "b": 10.45, "c": 6.781, "beta": 107.02}, "sites": [["Mn", "4g", 0, 0.1673, 0], ["P", "4i", 0.4438, 0, 0.8305], ["S", "4i", 0.2558, 0, 0.248], ["S", "8j", 0.2449, 0.3373, 0.2497]], "relaxed_in": "r²SCAN+rVV10", "starting_structure": "a calculated one from the Materials Project"}, "values": {"mean_U_by_linear_response_in_eV": 6.02, "mean_V_to_the_ligands_by_linear_response_in_eV": 0.36, "band_gap_by_PBEsol+U+V_in_eV": 2.37, "largest_moment_of_an_atom_by_PBEsol+U+V_in_μB": 4.47, "d_share_of_the_valence-band_top_by_PBEsol+U+V_in_%": 10}, "notes_on_the_results": {"notes": ["U: Mn 6.02 eV. V: Mn–S 0.36 eV at 2.60 Å.", "Raising the d levels of one Mn atom drives electrons out of its shell at 0.0666 per eV with the potential held, and at 0.0479 once the other electrons have responded. U is roughly the difference of those two rates' reciprocals.", "Occupations of the natural d orbitals, out of 1: Mn, 5.19 electrons, majority 0.99 × 5 and minority 0.09 × 2, 0.02 × 3.", "Band gap: U and V give 2.37 eV, the same U alone gives 2.35 eV, and plain PBEsol gives 1.11 eV.", "Moments within atomic spheres, with U and V, with the same U alone and with neither, in turn: Mn 4.47, 4.49 and 4.15 μB.", "Within 0.3 eV of the k-mesh's band edges, the valence band is 85% S p and 10% Mn d, and the conduction band 33% S p, 19% P p, 12% Mn d and 36% other orbitals. Here d is counted on the 2+ ions' orbitals, and the other orbitals are all the rest, such as s bands and the other cations' empty shells."]}, "run_times": {"this_calculation": ["PBEsol+U+V self-consistent Hubbard parameters by DFPT with ground states and bands (10 atoms, 2×2×2 k-mesh, 8-point q-mesh, spin-polarised): 3.3 min on 16 vCPUs (Intel Xeon)."]}}